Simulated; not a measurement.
{"formula": "Y3V2N6", "space_group": "I4/mmm", "property": "relaxed structure and formation energy", "method": {"name": "r²SCAN", "program": "dft", "known_error": "On compounds other than oxides and halides in our tests, it missed measured formation enthalpies by 0.06 eV per atom and volumes by 1.6% on average. Its competing phases and elements may have used any of our builds. Put on one zero, their energies agreed within 0.13 meV per atom in nine of ten, but about one magnetic run in fifty ended in another state."}, "notes": ["A learned potential took the relaxation's first steps, and DFT finished it. No distortion of lower symmetry was looked for, except any that an order of spins or orbitals brings, so the crystal may be unstable against one.", "The hull is built from a list of measured and predicted phases of these elements, in the same method. Most of those were relaxed by a learned potential and then loosely by DFT, which in a few left the potential's cell as it was.", "In our tests the cohesive energies of 22 transition metals missed by 0.4 eV per atom on average, and a compound carries its elements' errors in proportion.", "The states at the Fermi level are averaged over about 0.1 eV.", "A label such as Y1 counts that element's sites, in the structure's order.", "The formation energy is relative to hcp Y (ferromagnetic in r²SCAN, unlike the real metal; the moments lower that metal by about 40 meV per Y atom), bcc V and N₂ molecules.", "Our list of phases has no other structure of this formula, so none was compared."], "values": {"formation_energy_eV_per_atom": -1.574, "energy_above_hull_meV_per_atom": 0, "cohesive_energy_eV_per_atom": 6.16, "band_gap_eV": 0.0, "states_at_fermi_level_per_eV_per_atom": 0.21, "unenhanced_sommerfeld_coefficient_mJ_per_K2_per_mol_of_atoms": 0.5, "density_g_per_cm3": 5.6, "volume_Å3_per_atom": 12.2, "magnetic_order": "none", "dimensions_of_bonding": 3, "is_polar": false, "nearest_neighbours_Å": {"V–N": 1.78, "Y–N": 2.33}, "neighbours": {"Y1": "8 N at 2.47 Å, 8 V at 3.30 Å and 2 Y at 3.31 Å [YN₈ cube]", "Y2": "9 N (1 at 2.33, 4 at 2.56 and 4 at 2.71 Å), 4 V at 3.01 Å and 1 Y at 3.31 Å", "V": "5 N (1 at 1.78 and 4 at 1.93 Å) and 8 Y (4 at 3.01 and 4 at 3.30 Å)", "N1": "1 V at 1.78 Å and 5 Y (1 at 2.33 and 4 at 2.71 Å)", "N2": "2 V at 1.93 Å (159° apart) and 4 Y (2 at 2.47 and 2 at 2.56 Å)"}, "shortest_distances_of_other_pairs_Å": {"V–V": 3.79}, "lowest_mixture_of_other_formulas": [{"formula": "YN", "space_group": "Fm-3m", "share_of_atoms": 0.545, "formation_energy_eV_per_atom": -1.959, "structure_is_from": "the Materials Project"}, {"formula": "VN", "space_group": "P-6m2", "share_of_atoms": 0.364, "formation_energy_eV_per_atom": -1.355, "structure_is_from": "the Materials Project"}, {"formula": "N2", "space_group": "Pa-3", "share_of_atoms": 0.091, "formation_energy_eV_per_atom": -0.016, "structure_is_from": "the Materials Project"}], "energy_above_that_mixture_meV_per_atom": -12}, "structure": {"cell": {"a": 3.788, "c": 18.703}, "sites": [["Y", "2a", 0, 0, 0], ["Y", "4e", 0, 0, 0.1768], ["V", "4e", 0, 0, 0.3965], ["N", "4e", 0, 0, 0.3011], ["N", "8g", 0, 0.5, 0.085]], "relaxed_in": "r²SCAN", "before_relaxation": {"source": "a calculated one from the Open Quantum Materials Database", "space_group": "I4/mmm", "cell": {"a": 3.792, "c": 18.742}, "sites": [["Y", "2a", 0, 0, 0], ["Y", "4e", 0, 0, 0.1769], ["V", "4e", 0, 0, 0.3968], ["N", "4e", 0, 0, 0.3006], ["N", "8g", 0, 0.5, 0.0849]]}}, "notes_on_the_results": {"notes": ["Through its 8 N, Y1 shares faces with 2 Y, edges with 4 Y and 8 V, and corners with 8 Y. Through its 9 N, Y2 shares faces with 5 Y and 4 V, edges with 4 Y, and corners with 8 Y and 1 V. Through its 5 N, V shares faces with 4 Y, edges with 4 Y, and corners with 1 Y and 4 V (V–N–V 159°).", "The relaxed crystal is itself among the listed phases, one built by analogy with a form of La₃V₂N₆.", "No lower state came from starting with parallel spins."]}, "run_times": {"relaxation_and_ground_state": ["The learned potential PET-OMat, first guess at the structure, which DFT may not use (11 atoms): 9 s on 4 vCPUs (AMD EPYC).", "r²SCAN single point, 5 runs (11 atoms): from 7 s (243 k-points, light settings) to 13 s (675 k-points) on 4 vCPUs (AMD EPYC), summing to 50 s.", "r²SCAN relaxation, 2 runs (11 atoms, 5 steps): 8 s (288 k-points) and 11 s (675 k-points) on 16 vCPUs (AMD EPYC).", "r²SCAN single point with band energies (11 atoms, 512 k-points, bands at 157 k-points): 9 s on 16 vCPUs (AMD EPYC).", "Together these used 11 vCPU-minutes."]}}